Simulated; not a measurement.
{"formula": "Y2Ta4Zn3C3", "space_group": "C2/c", "property": "electric field gradients and quadrupole couplings", "method": {"name": "r²SCAN", "program": "dft", "known_error": "In our tests on 74 crystals, 83 quadrupole couplings of various elements lay typically 10% from the measured ones, and within 25% four times in five, though small ones can be far off."}, "notes": ["The gradients are for atoms at rest. Vzz is the tensor's principal value of largest size. A coupling is the size of eQVzz/h, for the isotope's tabulated quadrupole moment Q (Stone, IAEA, INDC(NDS)-0833, 2021). A site's number counts its element's sites in the structure's order.", "Spin–orbit coupling is left out, which can move the gradients at and beside Ta. In our tests it moved some heavy elements' by next to nothing, and Bi's in Bi₂Se₃ by over half."], "caution": "Some of these results are doubtful; see the notes after them.", "values": {"sites": {"Y": {"Vzz_1e21_V_per_m2": 8.74, "asymmetry": 0.25}, "Ta1": {"Vzz_1e21_V_per_m2": 6.1, "asymmetry": 0.74, "isotope": "181Ta", "quadrupole_coupling_size_MHz": 468, "highest_NQR_line_MHz": 94.4}, "Ta2": {"Vzz_1e21_V_per_m2": 6.21, "asymmetry": 0.83, "isotope": "181Ta", "quadrupole_coupling_size_MHz": 476, "highest_NQR_line_MHz": 94.4}, "Zn1": {"Vzz_1e21_V_per_m2": -7.18, "asymmetry": 0.31, "Vzz_axis": "at 89° to its shortest bond (to Zn)", "isotope": "67Zn", "quadrupole_coupling_size_MHz": 21.2, "highest_NQR_line_MHz": 6.23}, "Zn2": {"Vzz_1e21_V_per_m2": -7.03, "asymmetry": 0.41, "Vzz_axis": "at 88° to its shortest bond (to Zn)", "isotope": "67Zn", "quadrupole_coupling_size_MHz": 20.8, "highest_NQR_line_MHz": 6.04}, "C1": {"Vzz_1e21_V_per_m2": 1.33, "asymmetry": 0.16}, "C2": {"Vzz_1e21_V_per_m2": -0.89, "asymmetry": 0.08}}}, "structure": {"cell": {"a": 9.674, "b": 5.59, "c": 14.206, "beta": 103.45}, "sites": [["Y", "8f", 0.0405, 0.0809, 0.8825], ["Ta", "8f", 0.11, 0.4053, 0.0807], ["Ta", "8f", 0.2281, 0.421, 0.4193], ["Zn", "4e", 0, 0.4263, 0.25], ["Zn", "8f", 0.2451, 0.1593, 0.2516], ["C", "4c", 0.25, 0.25, 0], ["C", "8f", 0.0866, 0.2598, 0.5001]], "relaxed_in": "r²SCAN", "starting_structure": "a calculated one from the Open Quantum Materials Database"}, "ground_state": {"method": "r²SCAN", "program": "dft", "energy_above_hull_meV_per_atom": 36, "magnetic_order": "none"}, "notes_on_the_results": {"notes": ["At Y, Ta1, Ta2, C1 and C2, a coarser mesh of k-points may change the gradient by up to a quarter, or by 0.04 × 10²¹ V/m² where it is small.", "Where the asymmetry is near 1, Vzz's sign and axis say little."]}, "run_times": {"this_property": ["r²SCAN single point with electric field gradients, 2 runs (24 atoms): 19 s (243 k-points) and 78 s (576 k-points) on 16 vCPUs."]}}